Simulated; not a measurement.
{"formula": "Sc5Cu4Au", "space_group": "P4/mmm", "property": "plasma frequency and Fermi velocity", "method": {"name": "r²SCAN", "program": "The DFT code and BoltzTraP2 26.3.1", "known_error": "In our tests on 28 metals, its plasma frequencies missed the measured ones by 13% in the median and were mostly too high, most of all in the magnets Fe and FeSn, at 1.7 and 2.6 times the measured."}, "notes": ["BoltzTraP2 interpolated the bands from 795 irreducible k-points. The sums over the Fermi surface are at 300 K, without spin–orbit coupling. The plasma frequency is Drude's, unscreened. All electrons are taken to have one mean free path λ, which isn't calculated. Correlations that make electrons heavier are left out."], "structure": {"cell": {"a": 3.268, "c": 16.334}, "sites": [["Sc", "1a", 0, 0, 0], ["Sc", "2g", 0, 0, 0.1963], ["Sc", "2g", 0, 0, 0.392], ["Cu", "2h", 0.5, 0.5, 0.0976], ["Cu", "2h", 0.5, 0.5, 0.2939], ["Au", "1d", 0.5, 0.5, 0.5]], "relaxed_in": "r²SCAN", "starting_structure": "a calculated one from the Alexandria database"}, "values": {"plasma_frequency_eV": 4.94, "rms_fermi_velocity_1e5_m_per_s": 5.13, "resistivity_times_mean_free_path_1e-16_ohm_m2": 10.8, "lowest_plasma_frequency_eV": 4.07, "highest_plasma_frequency_eV": 5.32, "resistivity_times_mean_free_path_along_best_axis_1e-16_ohm_m2": 9.21, "resistivity_times_mean_free_path_along_worst_axis_1e-16_ohm_m2": 16.4}, "ground_state": {"method": "r²SCAN", "program": "dft", "energy_above_hull_meV_per_atom": 10, "magnetic_order": "none"}, "notes_on_the_results": {"notes": ["The plasma frequency is 5.32 eV in the ab plane and 4.07 along c, with a root mean square of 4.94. On their own k-mesh, these sums have 0.62 states per eV and atom at the Fermi level.", "The resistivity times λ is 9.21 × 10⁻¹⁶ Ω m² in the ab plane and 16.4 along c, with a harmonic mean of 10.8."]}, "run_times": {"this_property": ["r²SCAN single point with band energies (10 atoms, 288 k-points, bands at 56 k-points): 23 s on 4 vCPUs (AMD EPYC).", "r²SCAN single point with band energies, 6 runs (10 atoms, 288 k-points): from 10 s (bands at 128 k-points) to 24 s (bands at 795 k-points) on 16 vCPUs (AMD EPYC), summing to 1.7 min.", "BoltzTraP2, band interpolation and Boltzmann transport, 4 runs (10 atoms, 9 bands): from 9 s (56 irreducible k-points) to 10 s (795 irreducible k-points) on 4 vCPUs (Intel Xeon), summing to 38 s.", "Together these used 32 vCPU-minutes."]}}